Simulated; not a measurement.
{"formula": "Ca5AuPb4", "space_group": "P4/mmm", "property": "Mössbauer parameters", "of": {"nucleus": "197Au"}, "method": {"name": "r²SCAN", "program": "dft", "known_error": "Those of linear gold(I) were 11 to 38% too small, and those of square-planar gold(III) up to 1.9 mm/s off, most of all where the measured one is near zero."}, "notes": ["Spin–orbit coupling is left out, which can move the gradients at and beside Au and Pb. In our tests it moved some heavy elements' by next to nothing, and Bi's in Bi₂Se₃ by over half.", "The line was fitted to shifts from −1.47 to +2.45 mm/s, so one outside that range may be further off."], "values": {"sites": {"Au": {"isomer_shift_mm_per_s": null, "quadrupole_splitting_mm_per_s": 1.09, "Vzz_1e21_V_per_m2": 10.3, "asymmetry": 0, "Vzz_axis": "along c"}}}, "structure": {"cell": {"a": 3.62, "c": 21.588}, "sites": [["Ca", "1a", 0, 0, 0], ["Ca", "2g", 0, 0, 0.2095], ["Ca", "2g", 0, 0, 0.4162], ["Au", "1d", 0.5, 0.5, 0.5], ["Pb", "2h", 0.5, 0.5, 0.1048], ["Pb", "2h", 0.5, 0.5, 0.3138]], "relaxed_in": "r²SCAN", "starting_structure": "a calculated one from the Alexandria database"}, "ground_state": {"method": "r²SCAN", "program": "dft", "energy_above_hull_meV_per_atom": 3, "magnetic_order": "none"}, "notes_on_the_results": {"notes": ["The parameters are for atoms at rest. Velocities are for the γ ray of 77.3 keV. The splitting has the sign of eQVzz, for the ground level's tabulated quadrupole moment Q of +547 mb (Stone, IAEA, INDC(NDS)-0833, 2021).", "At Au the isomer shift comes out as +6.61 mm/s.", "By Löwdin's projections in the DFT code, Au's d orbitals hold 9.71 electrons, and dxy + dx²−y² − (dxz + dyz)/2 − dz² is −0.01, with z along the axis of Vzz. These counts move charge from anions to cations, so they compare only between sites with like neighbours, and to about 0.03 electron. A positive imbalance makes Vzz more positive, but uneven p orbitals, which aren't counted, often outweigh it.", "The isomer shift is against a source in Pt, from the density at the nucleus by a straight line that is fitted to the measured shifts of 12 sites. It misses those by nearly a fifth of their range, so the shift isn't given as a value."]}, "run_times": {"this_property": ["r²SCAN single point with electric field gradients (10 atoms, 1,536 k-points): 2.1 min on 4 vCPUs (Intel Xeon).", "r²SCAN single point with electric field gradients on a coarser k-mesh as a check (10 atoms, 676 k-points): 68 s on 4 vCPUs (Intel Xeon).", "r²SCAN single point (10 atoms, 392 k-points): 63 s on 4 vCPUs (Intel Xeon).", "Together these used 17 vCPU-minutes."]}}